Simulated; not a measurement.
{"material": "amorphous Sn₇₅Zr₁₁In₉Zn₅ oxide", "nominal_atomic_percent": {"In": 3.1, "O": 65.58, "Sn": 25.82, "Zn": 1.72, "Zr": 3.79}, "how_its_cells_were_made": "The learned potential PET-MAD-S 1.6 cooled 6 melts of about 100 atoms (starting temperature 3300 to 4000 K) at 72 to 260 K/ps, with its pressure corrected to DFT's, to 45% of their starting temperature, and then to 300 K in a few ps. VASP, in r²SCAN+rVV10 without spin, then relaxed each glass's atoms and volume at 0 K. Springs kept the hot anions from pairing. So fast a quench leaves more disorder than a real glass has, and the composition may really crystallise or unmix.", "cell": "Number 1 of 6. One cell's values scatter about the glass's.", "atoms_in_the_cell": {"In": 2, "O": 65, "Sn": 26, "Zn": 2, "Zr": 4}, "structure": {"method": "A learned potential's quench, last relaxed in r²SCAN+rVV10 by our DFT code.", "cubic_cell_side_angstrom": 10.716, "positions_angstrom": {"In": [[10.3, 4.92, 1.45], [6.68, 5.78, 6.44]], "O": [[7.68, 3.5, 5.78], [7.6, 7.53, 2.57], [3.52, 10.61, 8.91], [9.99, 2.17, 7.19], [10.28, 6.99, 2.38], [9.04, 3.65, 0.34], [6.15, 1.85, 0.59], [1.3, 0.43, 7.81], [2.13, 7.28, 0.24], [9.7, 0.51, 0.47], [9.03, 4.38, 8.29], [6.38, 3.05, 3.55], [9.7, 10.12, 7.46], [0.38, 4.69, 6.6], [2.24, 6.2, 8.21], [10.63, 8.98, 5.2], [7.11, 8.12, 0.2], [6.8, 10.2, 2.06], [4.67, 10.05, 6.76], [4.0, 4.91, 9.83], [2.87, 5.35, 5.79], [6.39, 10.22, 9.48], [6.53, 4.72, 0.59], [0.52, 2.11, 9.65], [1.96, 10.58, 5.38], [7.24, 8.79, 7.26], [9.18, 1.21, 4.74], [8.53, 1.3, 9.2], [9.28, 6.36, 0.06], [4.4, 9.52, 1.09], [8.13, 4.89, 2.93], [10.38, 3.88, 3.46], [5.58, 5.61, 4.3], [2.69, 6.72, 3.12], [8.42, 6.61, 5.7], [2.23, 3.27, 8.02], [7.03, 6.36, 8.59], [0.49, 6.26, 4.69], [1.78, 8.64, 8.61], [1.11, 2.25, 5.39], [8.43, 1.73, 2.41], [5.02, 8.53, 3.87], [2.47, 8.0, 5.68], [10.15, 8.78, 10.27], [7.94, 9.15, 4.84], [10.38, 7.28, 7.63], [4.48, 2.27, 8.75], [6.31, 0.45, 4.61], [6.67, 1.45, 7.02], [2.72, 3.5, 3.84], [9.59, 9.64, 2.49], [3.86, 1.37, 2.86], [3.33, 2.19, 0.21], [5.0, 6.61, 1.69], [1.67, 9.32, 2.49], [4.05, 1.93, 5.92], [5.24, 7.38, 6.23], [0.48, 5.1, 9.78], [6.85, 3.45, 9.17], [5.29, 4.3, 6.88], [4.3, 4.12, 1.69], [1.19, 1.55, 2.59], [1.67, 4.55, 1.44], [4.47, 8.04, 9.29], [1.52, 10.58, 10.59]], "Sn": [[0.24, 3.7, 8.36], [6.1, 4.89, 2.54], [3.58, 4.74, 7.8], [9.08, 8.4, 6.45], [6.41, 8.25, 9.05], [2.76, 1.47, 4.51], [1.24, 6.57, 6.54], [2.65, 2.82, 1.94], [5.86, 2.39, 5.37], [8.1, 2.65, 7.72], [10.35, 0.14, 9.28], [1.13, 4.2, 4.8], [8.17, 1.85, 0.4], [8.07, 10.69, 3.51], [4.01, 6.82, 4.68], [8.55, 3.12, 3.88], [0.5, 10.67, 1.66], [5.16, 3.37, 10.41], [7.95, 5.07, 9.89], [0.96, 7.93, 3.65], [5.87, 8.4, 1.94], [5.38, 0.57, 8.26], [2.45, 1.61, 9.23], [3.21, 5.86, 1.17], [6.03, 9.23, 5.52], [8.94, 8.12, 1.13]], "Zn": [[8.72, 6.56, 3.82], [5.19, 0.58, 1.75]], "Zr": [[3.13, 9.03, 10.34], [0.55, 7.08, 9.53], [0.01, 0.61, 6.01], [2.65, 9.62, 7.1]]}}, "density": {"method": "The volume that VASP's r²SCAN+rVV10 gave after the learned potential's quench.", "known_error": "It was 4% from the measured density (root mean square) in 45 oxide glasses and dense films.", "g_per_cm3": 6.55}, "thermal_conductivity": {"method": "Calculated by the harmonic theory of Allen and Feldman, in r²SCAN+rVV10 without spin, by our plane-wave PAW DFT code. That relaxed the cell's atoms again at its volume, to 0.003 eV/Å, and found its force constants by perturbation theory, at 500 eV and Γ. They were interpolated to 4×4×4 wavevectors, with the long-ranged forces of the Born charges. A mode's diffusivity sums its couplings to the others by the heat flux, and we gave that sum's delta function a Gaussian's standard deviation of 1.1 meV, which is four spacings of the lower half of the modes. The modes have Bose–Einstein statistics, and the structure is frozen at every temperature. Anharmonicity, the long free paths of sound waves, any electrons' heat and a film's interfaces are left out.", "known_error": "It usually reads low, and it failed its check on films. For about 55 bulk oxide glasses at room temperature, it gave a median 0.8 of the measured value, and 0.65 to 1.1 for eight in ten. About a quarter of those were measured as diffusivities, which we multiplied by our own heat capacities. For 19 oxide and nitride films the median was 0.8 too, but that range was 0.5 to 1.6, and it predicted the changes between one laboratory's films no better than assuming none. In–Zn and In–Ga–Zn oxides read 0.45 to 0.75, and no oxide of Hf or Zr could be checked. Other temperatures are nearly unchecked, and the cold values can be much lower still, as Si₃N₄'s was at 100 K.", "at_300_k_w_per_m_k": 0.852, "along_x_y_and_z_at_300_k_w_per_m_k": [0.891, 0.815, 0.851], "by_temperature_w_per_m_k": {"100 K": 0.443, "150 K": 0.602, "200 K": 0.715, "250 K": 0.795, "300 K": 0.852, "400 K": 0.923, "500 K": 0.961, "600 K": 0.985}}, "dielectric_response": {"method": "Perturbation theory in r²SCAN+rVV10 by our DFT code, on a shifted 2×2×2 mesh, with the ions' part from the harmonic modes at Γ. One soft mode can dominate that part in a cell.", "known_error": "These weren't themselves checked against measurements. In 356 oxide cells both constants were a median 2% above those of a method in VASP, whose static constant erred by about 25% against measured oxides. That one was 1.6 to 1.8 times too high for five of nine films with much La or Zr, and only 0.4 to 0.6 of the four highest measured constants, those of Nb₂O₅, SrTa₂O₆, LaLuO₃ and a bismuth borate.", "electronic_dielectric_constant": 4.38, "static_dielectric_constant": 19.0, "mean_born_charges_e": {"In": 3.53, "O": -2.16, "Sn": 4.17, "Zn": 2.3, "Zr": 5.09}}, "notes_on_the_results": {"remarks": ["1 of the 6 melts showed Bragg peaks at first, and ended amorphous only when cooled again, faster."]}, "run_times": ["r²SCAN+rVV10 relaxation, perturbation theory with a field and Allen–Feldman sums in our DFT code (99 atoms): 414 s on 16 vCPUs (AMD EPYC)."]}